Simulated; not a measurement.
{"formula": "TiCoSb", "space_group": "F-43m", "property": "the elastic constants, and the bulk, shear and Young's moduli", "method": {"name": "small strains, starting from the crystal as relaxed in r²SCAN", "program": "VASP 6.6.1", "run_in": "r²SCAN", "as_run": ["VASP strained the relaxed crystal, in r²SCAN."], "in_general": "The cell is strained slightly along each independent direction, its atoms are relaxed, and the elastic constants are read from the stresses, in the ground state's own method and magnetic order. The moduli are Hill's means for a dense polycrystal at 0 K. They say how a perfect crystal gives at first, and nothing of when it yields or breaks. Our DFT code, VASP or ABINIT gives the forces and stresses, and our own scripts fit the constants to them. Outside our DFT code they also relax the atoms, and they correct VASP's stress for its cutoff."}, "notes": ["VASP strained the relaxed crystal, in r²SCAN."], "values": {"bulk_modulus_in_GPa": 154, "shear_modulus_in_GPa": 85, "Young's_modulus_in_GPa": 214}, "structure": {"cell": {"a": 5.853}, "sites": [["Ti", "4a", 0, 0, 0], ["Co", "4c", 0.25, 0.25, 0.25], ["Sb", "4b", 0.5, 0.5, 0.5]], "relaxed_in": "r²SCAN", "starting_structure": "a calculated one from the Materials Project"}, "notes_on_the_results": {"notes": ["Elastic constants in GPa (atoms relaxed under strains of about 1%): C₁₁ = 289, C₁₂ = 87.0, C₄₄ = 75.0.", "A polycrystal, by Hill's mean: bulk modulus 154 GPa, shear modulus 84.5 GPa, Young's modulus 214 GPa, Poisson's ratio 0.27."]}, "run_times": {"this_calculation": ["The learned potential PET-OMat, finite-difference Hessian to precondition DFT's relaxation, 2 runs (3 atoms): 9 s each on 4 vCPUs (AMD EPYC).", "VASP, r²SCAN relaxation in a fixed cell for the elastic constants, 2 runs (3 atoms, 7×7×7 k-mesh, 3 steps): 4.2 to 4.7 min each on 4 vCPUs (AMD EPYC).", "Together these used 37 vCPU-minutes."]}}